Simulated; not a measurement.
{"formula": "CaPt6Al12", "space_group": "R-3m", "property": "electric field gradients and quadrupole couplings", "method": {"name": "r²SCAN", "program": "dft", "known_error": "These runs use's own PAW data, which differ from the ground state's."}, "notes": ["The gradients are for atoms at rest. Vzz is the tensor's principal value of largest size. A coupling is the size of eQVzz/h, for the isotope's tabulated quadrupole moment Q (Stone, IAEA, INDC(NDS)-0833, 2021). A site's number counts its element's sites in the structure's order.", "Spin–orbit coupling is left out, which can move the gradients at and beside Pt. In our tests it moved some heavy elements' by next to nothing, and Bi's in Bi₂Se₃ by over half.", "We haven't compared a gradient at Pt with measurement, so the known error doesn't cover it."], "caution": "Some of these results are doubtful; see the notes after them.", "structure": {"cell": {"a": 11.439, "c": 8.543}, "sites": [["Ca", "3a", 0, 0, 0], ["Pt", "18h", 0.1413, 0.8587, 0.5836], ["Al", "18g", 0.3827, 0, 0.5], ["Al", "18h", 0.0861, 0.9139, 0.3156]], "relaxed_in": "r²SCAN", "starting_structure": "a guess, made by putting other elements into a known structure and scaling its cell"}, "values": {"sites": {"Ca": {"Vzz_1e21_V_per_m2": -1.95, "asymmetry": 0.0, "isotope": "43Ca", "quadrupole_coupling_size_MHz": 1.93, "highest_NQR_line_MHz": 0.413}, "Pt": {"Vzz_1e21_V_per_m2": -7.36, "asymmetry": 0.03, "Vzz_axis": "at 68° to its shortest bond (to Al)"}, "Al1": {"Vzz_1e21_V_per_m2": 2.07, "asymmetry": 0.71, "isotope": "27Al", "quadrupole_coupling_size_MHz": 7.33, "highest_NQR_line_MHz": 2.04}, "Al2": {"Vzz_1e21_V_per_m2": 2.12, "asymmetry": 0.5, "isotope": "27Al", "quadrupole_coupling_size_MHz": 7.51, "highest_NQR_line_MHz": 2.16}}}, "ground_state": {"method": "r²SCAN", "program": "dft", "energy_above_hull_meV_per_atom": 102, "magnetic_order": "none"}, "notes_on_the_results": {"notes": ["Among the atoms of Pt, Vzz lies along 3 different directions.", "By Löwdin's projections in the DFT code, Pt's d orbitals hold 9.02 electrons, and dxy + dx²−y² − (dxz + dyz)/2 − dz² is +0.03, with z along the axis of Vzz. These counts move charge from anions to cations, so they compare only between sites with like neighbours, and to about 0.03 electron. A positive imbalance makes Vzz more positive, but uneven p orbitals, which aren't counted, often outweigh it.", "The gradient at Pt is what is left of large parts that cancel.", "At Ca, Al1 and Al2, a coarser mesh of k-points may change the gradient by up to a quarter, or by 0.04 × 10²¹ V/m² where it is small."]}, "run_times": {"this_property": ["r²SCAN single point with electric field gradients (19 atoms, 9×9×9 k-mesh): 73 s on 4 vCPUs (Intel Xeon).", "r²SCAN single point with electric field gradients on a coarser k-mesh as a check (19 atoms, 7×7×7 k-mesh): 62 s on 4 vCPUs (Intel Xeon).", "r²SCAN single point (19 atoms, 7×7×7 k-mesh): 9 s on 16 vCPUs (AMD EPYC).", "Together these used 11 vCPU-minutes."]}}